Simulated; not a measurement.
{"formula": "InGeTe3", "space_group": "P-31m", "property": "point defect", "of": {"defect": "F on Te's site"}, "method": {"name": "r²SCAN+rVV10 supercell at one k-point, searched from several starting structures in PBEsol, corrected for its size, and set against HSE06's band edges", "program": "VASP 6.6.1, with our DFT code for the band edges and the permittivity, and pydefect 0.10.1 for the correction", "known_error": "Twenty donors' levels were 0.15 eV from measured ones on average, but the seven deeper than 0.1 eV were 0.4 off and the worst 1.4; formation energies were 0.5 eV off for Schottky and Frenkel pairs, nearly all in halides, and a like calculation of neutral oxygen vacancies was 0.8 eV off."}, "notes": ["Charges from +1 to −1 were calculated, in a supercell of 50 atoms whose images lie 10.2 Å apart. There, at one mean-value k-point, away from Γ, VASP relaxed eleven defect structures with PBEsol, and then, with r²SCAN+rVV10, the best at each charge that the defect held. A relaxation stops, often at its first step in the second functional, once it is predicted to gain under 4 meV more in the first or 8 meV in the second, and that gain is counted. One that runs out of steps may have up to 50 meV left. The size correction (after Kumagai and Oba) uses a static permittivity of 10 to 22 by axis.", "F₂ is taken as no richer than at 1000 K and 1 bar, and all else is at 0 K.", "Only the nearest neighbours are listed, so longer bonds may be left out.", "The remaining notes are on the crystal's structure and ground state.", "Without spin–orbit coupling, a narrow gap in r²SCAN+rVV10 of a compound of Sb, Te, Hg or Tl can be too wide as well as too narrow.", "With spin–orbit coupling a gap in r²SCAN+rVV10 is usually too narrow, so it needn't be nearer the real one than the gap without."], "structure": {"cell": {"a": 7.145, "c": 7.215}, "sites": [["In", "2c", "1/3", "2/3", 0], ["Ge", "2e", 0, 0, 0.1667], ["Te", "6k", 0.3468, 0, 0.2639]], "relaxed_in": "r²SCAN+rVV10", "starting_structure": "a calculated one, made by putting other elements into a structure from the Materials Project or the Crystallography Open Database and relaxing it with the learned potential PET-OMat"}, "values": {"host_band_gap_eV": 1.05, "stable_charges": [1, -1], "transition_levels": [{"charges": "+1/-1", "above_valence_band_eV": 0.63, "below_conduction_band_eV": 0.42}], "formation_energy_with_fermi_level_at_valence_band_top_eV": {"+1": 0.4, "-1": 1.65}, "formation_energy_with_fermi_level_in_mid_gap_eV": 0.92, "growth_for_these_energies": {"favours_the_defect": "most", "chemical_potentials_from_elements_at_0_K_eV": {"F": -3.47, "Te": -0.14}, "in_equilibrium_with": ["elemental Ge", "solid InF₃ from the Materials Project"]}}, "ground_state": {"method": "r²SCAN+rVV10", "program": "our DFT code", "energy_above_hull_meV_per_atom": 0, "magnetic_order": "none"}, "notes_on_the_results": {"notes": ["Aligned by the mean electrostatic potential, HSE06's valence-band top lies 0.18 eV below r²SCAN+rVV10's, and its conduction-band bottom 0.14 eV above r²SCAN+rVV10's, whose gap is 0.73 eV with the supercell's settings. These values leave out spin–orbit coupling, which narrows the ground state's gap by 0.24 eV. Unless it is said below, a deep level stays put while those edges move, so its depth changes by that edge's shift.", "The level (+1/−1) takes more than one electron at once (negative U), and there the charge 0 lies 0.41 eV higher by a hydrogen-like estimate.", "At a charge of +1, it has 1 Ge at 1.80 Å, where Te had 1 Ge at 2.58 Å and 2 In at 3.01 Å (of which 2 In are now 3.66 Å away), and lies 0.8 Å off the site. At a charge of −1, it has 2 In at 2.25 Å, where Te had 1 Ge at 2.58 Å and 2 In at 3.01 Å (of which 1 Ge is now 2.84 Å away), and lies 1.3 Å off the site, and 2 Ge atoms have moved 0.6 to 0.7 Å towards the defect's site."]}, "run_times": {"this_property": ["Our DFT code, r²SCAN single point, 2 runs (10 atoms): 10 s (4×4×4 k-mesh) and 15 s (150 k-points) on 4 vCPUs (AMD EPYC).", "Our DFT code, r²SCAN single point with band energies (10 atoms, 81 k-points, bands at 65 k-points): 20 s on 16 vCPUs (Intel Xeon).", "Our DFT code, r²SCAN single point with band energies, 4 runs (10 atoms): from 11 s (4×4×4 k-mesh, bands at 4 k-points) to 24 s (81 k-points, bands at 54 k-points) on 4 vCPUs (AMD EPYC), summing to 68 s.", "Our DFT code, HSE06 single point with band energies (10 atoms, 4×4×4 k-mesh, bands at 5 k-points): 2.1 min on 16 vCPUs (AMD EPYC).", "Our DFT code, r²SCAN DFPT Γ-point phonons, permittivity and Born charges with their ground state (10 atoms, 81 k-points, further k-points of its own for the field's response): 75 s on 16 vCPUs (AMD EPYC).", "pydefect, finite-size charge corrections, 10 runs: 2 s each on 4 vCPUs, summing to 20 s.", "Its runs, timed or not, include those on the perfect crystal, and any on an element, but not those behind its hull of competing phases."]}}